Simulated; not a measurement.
{"fragment": "SiH3N(CH3)2", "formula": "SiC2H9N", "covered_by": "acac*, 4 in the cell, or 2.6 a nm²", "abbreviations": {"acac": "acetylacetonate, C5H7O2"}, "face": "CoSi(100)", "about": "Part of a network of reactions for the thermal atomic layer deposition of CoSi on itself. The slab was cut from the crystal at rev-vdW-DF2's lattice (a = 4.419 Å), and is 7.5 Å thick, with its lowest 50% of atoms held and Co and Si outermost. In rev-vdW-DF2 it had the lowest surface energy, by only 1 to 3%, of 29 endings of 6 low-index faces that aren't polar, each in its smallest cell, at chemical potentials midway between those of the film's equilibria with its two neighbouring solids. In rev-vdW-DF2's tests of this slab with Cl, CO and an adatom, a finer k-mesh than the energies' moved an energy of adsorption by up to 0.008 eV (0.5%), a wider cell (where the site was the same) by 0.005 eV (0.3%), and more held layers by 0.01 eV (0.7%), where the percentages are of those energies' mean size. The clean slab has no moment in rev-vdW-DF2, but r²SCAN+rVV10 has a magnetic state that is 20 meV an atom lower, which isn't used.", "method": "Plane-wave PAW DFT in our DFT code. rev-vdW-DF2 made the structures and vibrations, from starts that learned potentials proposed, and r²SCAN+rVV10, optB88-vdW and RPBE are single points on those structures. optB88-vdW is close kin to rev-vdW-DF2, so their agreement shows little. RPBE has no dispersion, so it binds large fragments too weakly, to the slab and to each other. A star marks what is adsorbed. Energies are electronic, with no zero-point energy unless they say so. PET-MAD ran with D3 dispersion. The slab is Co64Si64, with its lowest 64 atoms held, in a cell of 1.56 nm² by 27.5 Å, with a dipole correction. Its k-mesh is 2×2 shifted for structures and 2×2 shifted for energies, which are extrapolated from a Gaussian smearing of 0.2 eV. Each energy had a search for lower electronic states. rev-vdW-DF2's also tested for a magnet, and the other methods have spin only where it found one. In a bond or a structure the slab's atoms are marked (s) and the layer's (l), and z is from the slab's highest atom under the layer alone. Atoms count as bonded within 1.22 times the sum of their covalent radii plus 0.1 Å, and hollows of different stacking aren't told apart. Wavenumbers are with the slab held still, so by the reduced mass the stretch of a bond to one of its atoms is too low, by up to about half where that atom is much the lighter. The layer is held still too, so the stretch of a heavy atom's bond to one of its light atoms can be several times too low. The layer's copies are spectators, and whatever the equation names is added to them. Every structure has that same count, which stay whole on the slab but are arranged anew, and its energy is taken against the layer alone, as its own search arranged it, which needn't be the lowest way. What is added can squeeze the spectators into the rest of a small cell, which can cost more than on a wide face at this coverage. Only a metal atom that is added, bare or in a complex, may bond to spectators, and not if one of its ligands is their like. Any other bond to one counts as another species, and so as another step. Whether such a layer would form, or last at a process's temperature, isn't tested here.", "the_layer_alone_in_rev-vdW-DF2": {"copies_by_their_bonds": {"C to 1 Co (×3); O to 1 Si (×2)": 1, "C to 1 Co (×2); O to 1 Si (×2)": 1, "C to 1 Co; C to 1 Co and 1 Si; O to 1 Si (×2)": 1, "O to 1 Co; O to 1 Si": 1}}, "known_errors": ["Against 9 binding energies of H, O and small molecules on Ru, Rh and Ir, derived from measurements, the mean absolute error was 0.33 eV (29% of the mean size) in rev-vdW-DF2, 0.49 (43%) in r²SCAN+rVV10, 0.33 (29%) in optB88-vdW and 0.29 (25%) in RPBE. In rev-vdW-DF2, all of them were too strong. RPBE's error is mostly that of NH₃ and two alkanes, which it binds too weakly or not at all. In rev-vdW-DF2, 7 differences between them of over 0.2 eV (0.61 on average) were 25% off, and 100% had the right sign. So rev-vdW-DF2 missed our pass mark (0.2 eV and 25%, with differences under 50% off and 85% right in sign). Trends between faces are barely tested. No measured case had a halogen, a precursor or a large ligand, or was on Mo or a compound.", "That check is of clean faces. Among spectators only two values were checked, water's binding among O on Ru and CO's barrier to burning among O on Rh (with 0.44 of a layer, against the measured 0.5), and the mean absolute error was 0.18 eV (20% of the mean size) in rev-vdW-DF2, 0.33 (37%) in r²SCAN+rVV10, 0.18 (21%) in optB88-vdW and 0.27 (30%) in RPBE. These are too few for a pass.", "A lower arrangement may exist. A fragment that is no step's reactant has seldom had such a start.", "Of 161 random states and tops on covered faces, a search twice as long from another seed found one lower by over 0.1 eV for 29 (18%), by 1.12 eV at most, and only a higher one for 25. It found one for 1 of the 2 that had none.", "In 14 random cases with no spin in the narrower cells, VASP's r²SCAN+rVV10 gave the saddles' heights over their two ends within 0.008 eV of this program's on average (1.0% of their mean size), and 0.04 eV at worst."], "search": "The learned potential PET-MAD relaxed 56 starts, and then 32 changes to the lowest. The starts brought the free molecule down onto the layer or into a hole in it, or took its poses from the clean face, so a lower form may lie behind a barrier. Some were set aside, as it broke up (7 starts); a spectator broke up (1 start); it bonded to a spectator (1 start). Another learned potential relaxed the lowest again. DFT relaxed 5 of the proposed structures.", "reaction": "SiH3N(CH3)2(g) → SiH3N(CH3)2*", "its_energy_eV": {"covered": {"rev-vdW-DF2": -0.39, "r²SCAN+rVV10": -0.39, "optB88-vdW": -0.55, "RPBE": 0.18, "range": "0.73 eV, 193% of their mean size (0.16 eV without RPBE)", "signs": "differ, but only by RPBE's"}, "clean": {"rev-vdW-DF2": -2.05, "r²SCAN+rVV10": -2.34, "optB88-vdW": -1.97, "RPBE": -0.81}}, "rise_from_the_clean_face_eV": {"rev-vdW-DF2": 1.66, "r²SCAN+rVV10": 1.95, "optB88-vdW": 1.42, "RPBE": 0.99, "range": "0.96 eV, 64% of their mean size (0.53 eV without RPBE)", "signs": "agree"}, "in_rev-vdW-DF2": {"bonded": "it lies clear of the slab", "bonded_on_the_clean_face": "N to 1 Si; Si to 1 Co and 1 Si; H to 1 Co", "bonds_to_the_slab_Å": "none, and the nearest contact is 4.09 Å", "own_bonds_Å": {"C1–N5": 1.45, "N5–C6": 1.45, "N5–Si10": 1.73, "Si10–H11": 1.51, "Si10–H12": 1.49, "Si10–H13": 1.49}, "bader_charge_e": 0.0, "bader_charges_e": {"C1": 0.34, "N5": -1.44, "C6": 0.36, "Si10": 2.76}, "work_function_eV": {"the_layer_alone": 3.63, "with_it": 3.67}, "wavenumbers_cm-1": "29 32 39 56 58 78 142 166 237 251 273 362 655 669 695 885 934 949 993 1061 1088 1133 1178 1269 1400 1423 1426 1432 1451 1472 2072 2150 2193 2837 2850 2898 2904 2993 3007", "to_the_nearest_spectators_Å": ["H13–H(l) 2.25", "H12–H(l) 2.50", "H2–O(l) 2.60"], "structure_Å": "C1 0.00 0.00 4.75; H2 -0.71 -0.34 3.99; H3 0.62 0.79 4.29; H4 -0.57 0.47 5.58; N5 0.84 -1.10 5.18; C6 1.89 -0.71 6.10; H7 2.53 -1.57 6.35; H8 2.54 0.06 5.63; H9 1.50 -0.29 7.05; Si10 0.20 -2.71 5.22; H11 -0.63 -3.02 6.44; H12 1.34 -3.67 5.21; H13 -0.68 -2.87 4.02; H(l) -1.13 -3.79 2.02; H(l) 3.38 -3.22 3.84; O(l) -1.51 -0.96 1.60"}, "notes": ["Some of the clean face's values are from a cell of another width.", "SiH3N(CH3)2* is bound differently on the clean face (N to 1 Si; Si to 1 Co and 1 Si; H to 1 Co), so the two faces' values are of unlike states."], "doubts": ["Some of these results are doubtful; see the notes after them."], "notes_on_the_results": {"doubts": ["On PET-MAD 8 of 56 starts of SiH3N(CH3)2* broke up, so it may split where it reaches the slab, as most of those starts put it in a ready hole in the layer. Its state is only the lowest that stayed whole.", "In rev-vdW-DF2 2 of 5 starts of SiH3N(CH3)2* on the clean face didn't stay as they were. The lowest of those became SiH2N(CH3)2* + H*, 0.10 eV below the given state, which may be short-lived.", "On PET-MAD 37 of 112 starts of SiH3N(CH3)2* on the clean face broke up, so it may split as it lands. Its state is only the lowest that stayed whole."]}, "run_times": ["a search for a fragment's layers with the learned potential PET-MAD (268 atoms): 9,609 s on 16 vCPUs (AMD EPYC).", "anneals by molecular dynamics, and relaxations with a learned potential, and not DFT (184 atoms): 136 s on one shared H100.", "relaxations with a learned potential, and not DFT, 2 runs (184 to 197 atoms): 2 s each on one shared H100.", "rev-vdW-DF2 relaxation of a slab in our DFT code, 9 runs (184 to 197 atoms): 421 to 1,494 s each on 16 vCPUs (AMD EPYC, Intel Xeon).", "rev-vdW-DF2 single point on a slab in our DFT code, with a search for lower electronic states, 6 runs (184 to 197 atoms): 81 to 2,833 s each on 16 vCPUs (AMD EPYC, Intel Xeon).", "a search for a fragment's poses with the learned potential PET-MAD (141 atoms): 1,476 s on 16 vCPUs (AMD EPYC).", "a search for a fragment's poses among spectators with the learned potential PET-MAD (197 atoms): 3,993 s on 16 vCPUs (Intel Xeon).", "r²SCAN+rVV10 single point on a slab in our DFT code, with a search for lower electronic states, 4 runs (184 to 197 atoms): 383 to 849 s each on 16 vCPUs (AMD EPYC, Intel Xeon).", "optB88-vdW single point on a slab in our DFT code, with a search for lower electronic states, 4 runs (184 to 197 atoms): 66 to 100 s each on 16 vCPUs (AMD EPYC).", "RPBE single point on a slab in our DFT code, with a search for lower electronic states, 4 runs (184 to 197 atoms): 57 to 106 s each on 16 vCPUs (AMD EPYC, Intel Xeon).", "rev-vdW-DF2 force constants of an adsorbate by finite differences in our DFT code, 3 runs (197 atoms): 795 to 1,289 s each on 16 vCPUs (AMD EPYC, Intel Xeon).", "rev-vdW-DF2 relaxation with a molecule's height held in our DFT code, with the learned potential PET-MAD choosing the steps, 2 runs (197 atoms): 165 to 466 s each on 16 vCPUs (AMD EPYC)."]}